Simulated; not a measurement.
{"material": "amorphous Si₃₅In₁₂Te₅₃", "nominal_atomic_percent": {"In": 12.0, "Si": 35.0, "Te": 53.0}, "how_its_cells_were_made": "A learned potential (a NEP) cooled 6 melts of about 100 atoms (starting temperature 1200 K) at 0.7 K/ps, under 0.3 GPa, and another, PET-MAD, annealed them. VASP, in r²SCAN+rVV10 without spin, then relaxed each glass's atoms and volume at 0 K. The melts were cooled under a load, which was chosen to bring six trial glasses near their measured densities. So fast a quench leaves more disorder than a real glass has, and the composition may really crystallise or unmix.", "cell": "Number 2 of 6. One cell's values scatter about the glass's.", "atoms_in_the_cell": {"In": 12, "Si": 35, "Te": 53}, "structure": {"method": "A learned potential's quench, last relaxed in r²SCAN+rVV10 by our DFT code.", "cubic_cell_side_angstrom": 15.113, "positions_angstrom": {"In": [[10.82, 1.17, 0.28], [4.63, 11.68, 10.48], [0.54, 7.13, 5.95], [6.69, 7.55, 11.93], [8.75, 9.77, 6.38], [2.04, 11.82, 14.94], [7.18, 0.85, 13.24], [9.44, 5.83, 9.58], [12.41, 12.76, 1.18], [13.14, 8.53, 3.99], [13.3, 14.94, 8.13], [11.34, 12.06, 12.75]], "Si": [[3.41, 6.37, 11.61], [10.74, 8.14, 12.35], [11.65, 8.28, 14.48], [14.15, 5.99, 1.28], [3.97, 3.4, 0.01], [7.05, 14.13, 9.59], [2.27, 7.05, 0.02], [10.51, 0.76, 10.58], [8.25, 0.08, 4.81], [5.94, 0.1, 4.18], [2.88, 5.37, 8.05], [5.08, 3.19, 6.8], [3.42, 8.02, 13.33], [12.12, 6.09, 0.07], [3.41, 14.82, 14.01], [8.31, 5.05, 6.17], [5.51, 0.33, 1.84], [3.91, 14.56, 6.72], [3.58, 1.73, 1.67], [10.91, 2.38, 6.85], [4.37, 1.4, 5.43], [11.86, 0.26, 3.98], [12.53, 7.0, 11.43], [9.49, 7.39, 2.28], [5.63, 6.92, 1.18], [2.07, 4.76, 14.56], [7.22, 7.26, 2.92], [11.25, 13.27, 4.89], [7.43, 3.08, 7.09], [8.81, 1.15, 6.86], [13.86, 9.05, 14.04], [1.77, 13.75, 7.28], [0.14, 7.93, 0.5], [8.64, 0.65, 9.14], [0.84, 10.66, 6.46]], "Te": [[3.0, 7.53, 9.41], [10.82, 4.74, 6.0], [10.13, 5.12, 1.28], [3.41, 7.35, 2.24], [2.19, 13.69, 12.27], [12.34, 14.27, 11.2], [2.6, 10.16, 12.44], [7.93, 3.14, 9.59], [5.69, 8.7, 14.41], [14.49, 8.58, 11.61], [5.07, 13.01, 5.1], [0.52, 12.9, 5.25], [11.41, 13.07, 7.4], [10.46, 7.9, 4.55], [9.61, 2.18, 12.49], [14.04, 5.77, 3.82], [6.73, 9.44, 10.02], [7.02, 13.47, 12.04], [5.07, 13.44, 0.34], [10.0, 13.24, 14.99], [7.77, 12.3, 8.2], [1.5, 4.78, 12.1], [12.61, 11.55, 3.68], [7.23, 4.84, 3.87], [13.1, 1.64, 5.69], [13.81, 9.25, 6.78], [1.72, 0.44, 0.59], [9.8, 1.66, 3.52], [13.47, 0.17, 2.07], [6.16, 4.58, 0.44], [2.55, 9.01, 5.59], [9.11, 6.2, 12.43], [8.88, 12.83, 4.19], [5.5, 5.07, 11.63], [0.16, 3.77, 0.76], [1.7, 11.6, 8.66], [9.78, 10.2, 11.32], [9.99, 9.45, 0.85], [12.04, 2.32, 9.22], [4.4, 1.9, 13.01], [0.48, 4.86, 7.48], [7.61, 6.93, 7.76], [13.97, 11.63, 14.12], [3.75, 3.16, 8.97], [12.14, 6.25, 9.09], [0.11, 9.6, 2.36], [12.8, 4.97, 13.02], [7.58, 1.36, 0.82], [0.8, 0.54, 8.57], [2.63, 2.44, 3.9], [4.73, 15.04, 9.11], [6.49, 9.1, 4.34], [4.36, 5.48, 5.99]]}}, "density": {"method": "The volume that VASP's r²SCAN+rVV10 gave after the learned potential's quench.", "known_error": "It was about 4% under the measured density in 32 chalcogenide glasses and films.", "g_per_cm3": 4.39}, "thermal_conductivity": {"method": "Calculated by the harmonic theory of Allen and Feldman, in r²SCAN+rVV10 without spin, by our plane-wave PAW DFT code. That relaxed the cell's atoms again at its volume, to 0.003 eV/Å, and found its force constants by perturbation theory, at 300 eV and Γ. They were interpolated to 4×4×4 wavevectors, with the long-ranged forces of the Born charges. A mode's diffusivity sums its couplings to the others by the heat flux, and we gave that sum's delta function a Gaussian's standard deviation of 0.36 meV, which is four spacings of the lower half of the modes. The modes have Bose–Einstein statistics, and the structure is frozen at every temperature. Anharmonicity, the long free paths of sound waves, any electrons' heat and a film's interfaces are left out.", "known_error": "It usually reads low, and it failed its check on changes. For about 35 chalcogenide glasses and films at room temperature, it gave a median of about 0.75 of the measured value, and 0.6 to 1.15 for eight in ten. Most bulk selenides read about 0.7, as did Ge₂Sb₂Te₅, the best-measured film, while one laboratory's films and two Te-rich glasses mostly read high. It followed the changes among bulk Ge–Ga–Se glasses, but among like tellurides it did worse than assuming none. Other temperatures are unchecked, and many such glasses soften or crystallise below 600 K.", "at_300_k_w_per_m_k": 0.117, "along_x_y_and_z_at_300_k_w_per_m_k": [0.124, 0.105, 0.121], "by_temperature_w_per_m_k": {"100 K": 0.106, "150 K": 0.112, "200 K": 0.114, "250 K": 0.116, "300 K": 0.117, "400 K": 0.118, "500 K": 0.118, "600 K": 0.119}}, "dielectric_response": {"method": "Perturbation theory in r²SCAN+rVV10 by our DFT code, on one shifted k-point, with the ions' part from the harmonic modes at Γ. One soft mode can dominate that part in a cell.", "known_error": "These weren't checked against measurements, and defect levels in a quenched cell's gap can inflate them. In 99 chalcogenide cells the electronic constant was a median 6% above that of a method in VASP, and the static one 9%. In this cell, the program warned that the k-points may be too few for this response.", "electronic_dielectric_constant": 9.55, "static_dielectric_constant": 14.8, "mean_born_charges_e": {"In": 2.43, "Si": 1.11, "Te": -1.28}}, "run_times": ["r²SCAN+rVV10 relaxation, perturbation theory with a field and Allen–Feldman sums in our DFT code (100 atoms): 962 s on 16 vCPUs (AMD EPYC)."]}